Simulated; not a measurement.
{"formula": "BaAu4Zn6", "space_group": "P-6m2", "property": "plasma frequency and Fermi velocity", "method": {"name": "r²SCAN", "program": "The DFT code and BoltzTraP2 26.3.1", "known_error": "In our tests on 28 metals, its plasma frequencies missed the measured ones by 13% in the median and were mostly too high, most of all in the magnets Fe and FeSn, at 1.7 and 2.6 times the measured."}, "notes": ["BoltzTraP2 interpolated the bands from 592 irreducible k-points. The sums over the Fermi surface are at 300 K, without spin–orbit coupling. The plasma frequency is Drude's, unscreened. All electrons are taken to have one mean free path λ, which isn't calculated. Correlations that make electrons heavier are left out."], "values": {"plasma_frequency_eV": 5.3, "rms_fermi_velocity_1e5_m_per_s": 6.82, "resistivity_times_mean_free_path_1e-16_ohm_m2": 13.1, "lowest_plasma_frequency_eV": 4.48, "highest_plasma_frequency_eV": 6.63, "resistivity_times_mean_free_path_along_best_axis_1e-16_ohm_m2": 9.2, "resistivity_times_mean_free_path_along_worst_axis_1e-16_ohm_m2": 16.5}, "structure": {"cell": {"a": 7.378, "c": 4.359}, "sites": [["Ba", "1a", 0, 0, 0], ["Au", "1c", "1/3", "2/3", 0], ["Au", "3k", 0.7986, 0.2014, 0.5], ["Zn", "3j", 0.5398, 0.4602, 0], ["Zn", "3k", 0.2099, 0.7901, 0.5]], "relaxed_in": "r²SCAN", "starting_structure": "a calculated one from the Alexandria database"}, "ground_state": {"method": "r²SCAN", "program": "dft", "energy_above_hull_meV_per_atom": 45, "magnetic_order": "none"}, "notes_on_the_results": {"notes": ["The plasma frequency is 4.48 eV in the ab plane and 6.63 along c, with a root mean square of 5.30. On their own k-mesh, these sums have 0.43 states per eV and atom at the Fermi level.", "The resistivity times λ is 16.5 × 10⁻¹⁶ Ω m² in the ab plane and 9.20 along c, with a harmonic mean of 13.1."]}, "run_times": {"this_property": ["r²SCAN single point with band energies (11 atoms, 243 k-points, bands at 48 k-points): 25 s on 4 vCPUs (AMD EPYC).", "r²SCAN single point with band energies, 6 runs (11 atoms, 243 k-points): from 13 s (bands at 96 k-points) to 38 s (bands at 320 k-points) on 16 vCPUs (AMD EPYC), summing to 3.0 min.", "BoltzTraP2, band interpolation and Boltzmann transport, 4 runs (11 atoms, 7 bands): from 9 s (48 irreducible k-points) to 15 s (592 irreducible k-points) on 4 vCPUs (AMD EPYC), summing to 45 s.", "Together these used 53 vCPU-minutes."]}}